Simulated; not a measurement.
{"formula": "CdMoTeO6", "space_group": "P-42_1m", "property": "an insulator's band gap by Slater's half-occupation idea, a semilocal stand-in for GW", "method": {"name": "the DFT-1/2 method, starting from the crystal as relaxed in r²SCAN+rVV10", "program": "VASP 6.6.1; Quantum ESPRESSO 7.5 for the free atoms' tabulated potentials", "run_in": "PBEsol-1/2", "in_general": "Ferreira, Marques and Teles's method (2008) adds to PBEsol the change in an atom's potential on losing half an electron, cut off to give the widest gap. It is self-consistent, without spin–orbit coupling. Against Tran and Blaha's measured gaps (2017), ours average 0.3 eV too wide for 32 semiconductors (at worst 1.0), and too narrow for five wide-gap oxides (0.5), seven wide-gap halides (1.0), and copper(I) oxide and halides (0.9). Quantum ESPRESSO's atomic code gives that change in the potential, and VASP the levels. Our own scripts trim the change, add it to the PAW data, choose the shells and radii, and find the band edges.", "caveats": ["Its base functional and its rule for d shells were kept here partly because the alternatives overshot measured gaps further, and this crystal may have been among those compared."]}, "caution": "Some of these results are doubtful; see the notes after them.", "structure": {"cell": {"a": 5.261, "c": 8.991}, "sites": [["Cd", "2a", 0, 0, 0], ["Mo", "2c", 0, 0.5, 0.3155], ["Te", "2c", 0, 0.5, 0.7383], ["O", "4e", 0.1821, 0.6821, 0.4321], ["O", "4e", 0.2823, 0.7823, 0.7869], ["O", "4e", 0.306, 0.806, 0.1258]], "relaxed_in": "r²SCAN+rVV10", "starting_structure": "a measured one from the Crystallography Open Database"}, "values": {"band_gap_in_PBEsol-1/2_in_eV": 3.62, "excess_of_the_least_direct_gap_over_the_band_gap_in_PBEsol-1/2_in_eV": 0.18}, "notes_on_the_results": {"notes": ["Band gap in PBEsol-1/2, by VASP, on the structure that r²SCAN+rVV10 gave: 3.62 eV, indirect, from Z to R. The least direct gap is 3.80 eV, at a point near k = (0.37, 0, 0.5). Here k is in the reciprocal axes of the conventional cell.", "In plain PBEsol, the valence top's projection on the atoms' orbitals is 82% O p. Half an electron was taken from O 2p.", "The radius was scanned on a coarser k-mesh, where plain PBEsol gives a gap of 3.09 eV. With O 2p's potential cut off at 1.06, 1.24 and 1.45 Å, the gap is 3.58, 3.61 and 3.46 eV, so 1.17 Å was taken, at the peak of a curve through those.", "With the correction, Cd 4d holds 13% of the top on that mesh, short of the quarter from which a shell is corrected. Correcting it too would give 4.04 eV there, in place of 3.62. That threshold is only a convention, and a like crystal may fall on its other side.", "With the correction, the projection is 66% O p and 14% Cd d at the valence top, and 67% Mo d and 22% O p at the conduction bottom.", "Band gap in r²SCAN+rVV10 itself, by our DFT code in the ground state: 3.46 eV, indirect, from a point near k = (0.21, 0, 0.5) to a point near k = (0.46, 0, 0.5)."]}, "run_times": {"this_calculation": ["VASP, PBEsol-1/2 ground state and band-edge search, with the coarser runs that choose the correction (18 atoms, 36 k-points): 4.2 min on 16 vCPUs (AMD EPYC)."]}}